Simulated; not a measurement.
{"formula": "Te2O5", "space_group": "P2_1", "property": "Pockels effect", "method": {"name": "r²SCAN perturbation theory for χ⁽²⁾, the Raman tensors, the Born charges and the vibrations at Γ, in a clamped cell at 0 K and at low optical frequency", "program": "The DFT code, with our own scripts for combining those by Veithen, Gonze and Ghosez's formula", "known_error": "In our tests on ten bulk crystals with gaps over 1.5 eV in r²SCAN, a main entry was typically 16% from the measured one and 0.6 to 1.3 times it, but three or four times off against films of AlN and GaN, and other entries were rougher."}, "notes": ["r is in Voigt's notation, with x along a, y along b and z normal to both. Symmetry gives the entries that aren't listed, and all change sign in the inverted crystal.", "Each largest value is over all polarisations of the light and directions of the field. The field's sense, which isn't given, is the one that makes r positive, and its parts' signs follow that.", "A field E changes the refractive index n by −n³rE/2.", "The electrons' and the ions' parts are given for the six largest entries only.", "The values leave out spin–orbit coupling.", "The remaining notes are on the crystal's structure and ground state.", "The gap in r²SCAN is typically 20 to 30% too narrow, by our tests."], "values": {"largest_r_pm_per_V": 7.44, "largest_n3r_pm_per_V": 71.7, "largest_n3r_over_the_permittivity_along_the_field_pm_per_V": 4.36, "of_the_largest_r": {"light_polarised": "at θ = 49° from z and φ = 108° from x", "field": "at θ = 48° from z and φ = 121° from x", "electrons_part_pm_per_V": 4.66, "ions_part_pm_per_V": 2.78, "clamped_permittivity_along_the_field": 17.1, "vibrations_that_give_most": [{"frequency_cm-1": 186, "part_pm_per_V": 0.9, "kinetic_energy": "84% on Te and 16% on O"}, {"frequency_cm-1": 266, "part_pm_per_V": 0.85, "kinetic_energy": "87% on O and 13% on Te"}, {"frequency_cm-1": 223, "part_pm_per_V": -0.82, "kinetic_energy": "83% on O and 17% on Te"}]}, "of_the_largest_n3r_over_the_permittivity": {"light_polarised": "at θ = 47° from z and φ = 113° from x", "field": "at θ = 49° from z and φ = 92° from x", "refractive_index": 2.132, "r_pm_per_V": 6.84, "electrons_part_pm_per_V": 4.2, "ions_part_pm_per_V": 2.64, "clamped_permittivity_along_the_field": 15.2, "vibrations_that_give_most": [{"frequency_cm-1": 223, "part_pm_per_V": -1.0, "kinetic_energy": "83% on O and 17% on Te"}, {"frequency_cm-1": 266, "part_pm_per_V": 0.97, "kinetic_energy": "87% on O and 13% on Te"}]}, "r_pm_per_V": {"r22": 5.04, "r43": 4.63, "r32": 4.0, "r41": -2.64, "r63": -1.82, "r52": -1.44, "r61": 1.19, "r12": -0.72}, "electrons_parts_pm_per_V": {"r22": 2.45, "r43": 2.29, "r32": 1.96, "r41": -2.16, "r63": -2.25, "r52": -2.04}, "ions_parts_pm_per_V": {"r22": 2.6, "r43": 2.34, "r32": 2.04, "r41": -0.48, "r63": 0.43, "r52": 0.6}, "refractive_indices_for_light_polarised": {"at θ = 56° from z and φ = 0° from x": 1.92, "along b": 2.075, "at θ = 34° from z and φ = 180° from x": 2.198}}, "structure": {"cell": {"a": 5.411, "b": 4.73, "c": 8.028, "beta": 103.82}, "sites": [["Te", "2a", 0.1379, 0, 0.3785], ["Te", "2a", 0.2562, 0.3864, 0.0106], ["O", "2a", 0.0335, 0.6474, 0.0966], ["O", "2a", 0.1222, 0.347, 0.4884], ["O", "2a", 0.1676, 0.5795, 0.7931], ["O", "2a", 0.333, 0.2075, 0.2237], ["O", "2a", 0.4694, 0.1466, 0.9084]], "relaxed_in": "r²SCAN", "starting_structure": "a measured one from the Crystallography Open Database"}, "ground_state": {"method": "r²SCAN", "program": "dft", "energy_above_hull_meV_per_atom": 0, "magnetic_order": "none"}, "notes_on_the_results": {"notes": ["The electrons' response keeps r²SCAN's own gap, which is about 2.4 eV on its k-mesh, though a mesh can miss the band edges. The cell is clamped, as above its acoustic resonances, so the part that a piezoelectric strain adds is left out.", "The product n³r is largest for about the same light and field as r."]}, "run_times": {"this_property": ["r²SCAN DFPT Raman tensors and χ⁽²⁾ with their ground state (14 atoms, 75 k-points, 144-point k-mesh for the field's response in a reduced basis): 17 min on 16 vCPUs (AMD EPYC).", "r²SCAN DFPT Γ-point phonons, permittivity and Born charges with their ground state (14 atoms, 80 k-points, 96-point k-mesh for the field's response in a reduced basis): 4.8 min on 16 vCPUs (AMD EPYC).", "Together these used 5.9 vCPU-hours."]}}